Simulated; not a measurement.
{"formula": "C32H36N8O2Tl2", "space_group": "P-1", "property": "Bader charges", "method": {"name": "r²SCAN+rVV10, with Bader's analysis of the density", "program": "our DFT code", "known_error": "In our tests on over 100 crystals, our DFT code's and VASP's mean charges of an element differed by 0.01 e in the median, and by about 0.3 e at most, in perchlorates, where our DFT code's match a calculation with all the electrons."}, "notes": ["Sites are numbered by element in the order of the structure's list, and are given only where an element's atoms differ by 0.05 e or more.", "A Bader charge is not an oxidation state: in a salt it's usually smaller, and in an alloy it also counts how the atoms share the space.", "Our own script averages the atoms' charges, and gives any maximum of the density on a bond between two like atoms of a non-metal or metalloid to those atoms.", "The values leave out spin–orbit coupling.", "The remaining notes are on the crystal's structure and ground state.", "The gap in r²SCAN+rVV10 is typically 20 to 30% too narrow, by our tests."], "values": {"mean_charges_e": {"Tl": 1.12, "C": 0.04, "O": -1.2, "N": -0.48, "H": 0.07}, "charges_of_unlike_sites_e": {"C1": -0.06, "C2": -0.04, "C3": -0.05, "C4": 0.47, "C5": -0.26, "C6": -0.05, "C7": -0.02, "C8": -0.03, "C9": -0.04, "C10": -0.24, "C11": 1.03, "C12": -0.05, "C13": -0.03, "C14": 0.05, "C15": -0.05, "C16": 0.03, "N1": -0.16, "N2": -0.78, "N3": -0.2, "N4": -0.79, "H1": 0.06, "H2": 0.03, "H3": 0.61, "H4": 0.06, "H5": 0.07, "H6": 0.02, "H7": 0.02, "H8": 0.06, "H9": 0.05, "H10": 0.04, "H11": 0.08, "H12": 0.0, "H13": 0.04, "H14": 0.04, "H15": 0.03, "H16": 0.04, "H17": 0.06, "H18": 0.02}, "mean_basin_volumes_Å3": {"Tl": 21.1, "C": 10.8, "O": 16.4, "N": 13.3, "H": 6.3}}, "structure": {"cell": {"a": 7.513, "b": 9.593, "c": 11.273, "alpha": 108.42, "beta": 97.54, "gamma": 91.74}, "sites": [["Tl", "2i", 0.2405, 0.0822, 0.4046], ["C", "2i", 0.0016, 0.8092, 0.0178], ["C", "2i", 0.0414, 0.9242, 0.1318], ["C", "2i", 0.0853, 0.6786, 0.0008], ["C", "2i", 0.1025, 0.461, 0.3537], ["C", "2i", 0.1656, 0.9089, 0.2292], ["C", "2i", 0.2079, 0.6627, 0.0986], ["C", "2i", 0.2328, 0.2484, 0.6855], ["C", "2i", 0.2491, 0.7776, 0.2125], ["C", "2i", 0.281, 0.3591, 0.8012], ["C", "2i", 0.3016, 0.2572, 0.5791], ["C", "2i", 0.3518, 0.8633, 0.709], ["C", "2i", 0.3961, 0.4794, 0.8101], ["C", "2i", 0.4179, 0.377, 0.5884], ["C", "2i", 0.4452, 0.8579, 0.8317], ["C", "2i", 0.4643, 0.4887, 0.7037], ["C", "2i", 0.4581, 0.0064, 0.937], ["O", "2i", 0.1264, 0.3083, 0.296], ["N", "2i", 0.1431, 0.8598, 0.5596], ["N", "2i", 0.1748, 0.8337, 0.6699], ["N", "2i", 0.2953, 0.9019, 0.5323], ["N", "2i", 0.429, 0.9062, 0.6247], ["H", "2i", 0.0265, 0.9754, 0.8556], ["H", "2i", 0.04, 0.521, 0.643], ["H", "2i", 0.0121, 0.2549, 0.2968], ["H", "2i", 0.0539, 0.5894, 0.9119], ["H", "2i", 0.0952, 0.1799, 0.0584], ["H", "2i", 0.1537, 0.5246, 0.2987], ["H", "2i", 0.1753, 0.5024, 0.4504], ["H", "2i", 0.1416, 0.156, 0.6798], ["H", "2i", 0.2274, 0.3504, 0.8836], ["H", "2i", 0.2723, 0.5606, 0.087], ["H", "2i", 0.346, 0.7637, 0.2874], ["H", "2i", 0.3234, 0.0457, 0.9442], ["H", "2i", 0.3703, 0.776, 0.8585], ["H", "2i", 0.4334, 0.5656, 0.9004], ["H", "2i", 0.4193, 0.1782, 0.1793], ["H", "2i", 0.4752, 0.3831, 0.5064], ["H", "2i", 0.4438, 0.4188, 0.2894], ["H", "2i", 0.4621, 0.9118, 0.0874]], "relaxed_in": "r²SCAN+rVV10", "starting_structure": "a measured one from the Crystallography Open Database"}, "ground_state": {"method": "r²SCAN+rVV10", "program": "our DFT code", "energy_above_hull_meV_per_atom": 246, "magnetic_order": "none"}, "run_times": {"this_property": ["Our DFT code, r²SCAN+rVV10 single point with Bader charges (80 atoms, 54 k-points): 45 s on 16 vCPUs (AMD EPYC)."]}}